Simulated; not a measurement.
{"series": "Ru(PhEt)(chd)* → Ru(PhEt)* + chd* (PhEt is ethylbenzene, C8H10) (chd is 1,3-cyclohexadiene, C6H8) on Ru(10-15)", "what_changes": "the layer that covers the face", "about": "These values are gathered from the members' own records, and the series may have further members that aren't given here. A pair of members is compared in the methods that have both. The methods disagree on it if two put it in opposite orders, each by more than any stated margin, and it's otherwise too close to tell if one is within that margin. Signs are counted likewise. A percentage is null where the mean size is within the margin. Agreement between methods doesn't show that they're right.", "quantities": [{"quantity": "the top above the free molecule, in eV", "methods_and_checks": ["Plane-wave PAW DFT. rev-vdW-DF2 made the structures and vibrations, from starts that learned potentials proposed, and r²SCAN+rVV10, optB88-vdW and RPBE are single points on those structures. optB88-vdW is close kin to rev-vdW-DF2, so their agreement shows little. RPBE has no dispersion, so it binds large fragments too weakly, to the slab and to each other. A star marks what is adsorbed. Energies are electronic, with no zero-point energy unless they say so. PET-MAD ran with D3 dispersion. A covered cell keeps its whole layer, and no barrier to getting through that is counted. Against 15 barriers of small molecules on Ru, Rh, Ir and NiAl, derived from measurements (three are those of functionals that match molecular beams, one of them RPBE), the mean absolute error was 0.41 eV (46% of the mean size) in rev-vdW-DF2, 0.50 (55%) in r²SCAN+rVV10, 0.35 (39%) in optB88-vdW and 0.16 (18%) in RPBE. On average rev-vdW-DF2 put the 7 from the gas 0.56 eV (77%) too low, the 5 splittings on the surface 0.29 eV (31%) too low and the 3 recombinations 0.28 eV (22%) too high. In rev-vdW-DF2, 29 differences between them of over 0.2 eV (0.87 on average) were 58% off, and 86% had the right sign. So rev-vdW-DF2 missed our pass mark (0.2 eV and 25%, with differences under 50% off and 85% right in sign). RPBE met it. Trends between faces are barely tested. No measured case had a halogen, a precursor or a large ligand, or was on Mo or a silicide. That check is of clean faces. Among spectators only two values were checked, water's binding among O on Ru and CO's barrier to burning among O on Rh (with 0.44 of a layer, against the measured 0.5), and the mean absolute error was 0.18 eV (20% of the mean size) in rev-vdW-DF2, 0.33 (37%) in r²SCAN+rVV10, 0.18 (21%) in optB88-vdW and 0.27 (30%) in RPBE. These are too few for a pass."], "members": [{"member": "none", "rev-vdW-DF2": -5.01, "r²SCAN+rVV10": -5.7, "optB88-vdW": -4.84, "RPBE": -1.77}, {"member": "PhEt*, 2 in the cell, or 1.2 a nm² (PhEt is ethylbenzene, C8H10)", "note": "Its own record lists doubts.", "rev-vdW-DF2": -4.84, "r²SCAN+rVV10": -5.39, "optB88-vdW": -4.72, "RPBE": -1.21}, {"member": "CO*, 10 in the cell, or 5.9 a nm²", "note": "On the lowest proposed path DFT found no saddle, and its start relaxed straight to the products. Its own record lists doubts.", "rev-vdW-DF2": -3.86, "r²SCAN+rVV10": -4.54, "optB88-vdW": -3.69, "RPBE": 0.96}, {"member": "NH*, 10 in the cell, or 5.9 a nm²", "note": "On the lowest proposed path DFT found no saddle, and its start relaxed straight to the products. Its own record lists doubts. ", "r²SCAN+rVV10": -3.38, "optB88-vdW": -2.93, "RPBE": 0.47}, {"member": "O*, 10 in the cell, or 5.9 a nm²", "note": "On the lowest proposed path DFT couldn't converge this step's saddle, so the barrier is only an estimate, which may be too high or too low. Its own record lists doubts. ", "rev-vdW-DF2": -2.42, "r²SCAN+rVV10": -2.75, "optB88-vdW": -2.77, "RPBE": 0.32}, {"member": "H*, 20 in the cell, or 11.8 a nm²", "note": "On the lowest proposed path DFT found no saddle, and its start relaxed straight to the products. Its own record lists doubts.", "rev-vdW-DF2": -3.03, "r²SCAN+rVV10": -3.58, "optB88-vdW": -2.85, "RPBE": 0.31}]}]}